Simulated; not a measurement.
{"formula": "Na4VO4(OH)", "space_group": "Pnma", "property": "Bader charges", "method": {"name": "r²SCAN, with Bader's analysis of the density", "program": "our DFT code", "known_error": "In our tests on over 100 crystals, our DFT code's and VASP's mean charges of an element differed by 0.01 e in the median, and by about 0.3 e at most, in perchlorates, where our DFT code's match a calculation with all the electrons."}, "notes": ["Sites are numbered by element in the order of the structure's list, and are given only where an element's atoms differ by 0.05 e or more.", "A Bader charge is not an oxidation state: in a salt it's usually smaller, and in an alloy it also counts how the atoms share the space.", "Our own script averages the atoms' charges, and gives any maximum of the density on a bond between two like atoms of a non-metal or metalloid to those atoms.", "The remaining notes are on the crystal's structure and ground state.", "In a chromate or an alkali metal's vanadate, the gap in r²SCAN can be too wide, as four were by 15 to 23% in our tests."], "values": {"mean_charges_e": {"Na": 0.88, "V": 2.21, "O": -1.25, "H": 0.51}, "charges_of_unlike_sites_e": {"O1": -1.24, "O2": -1.19, "O3": -1.37, "O4": -1.22}, "mean_basin_volumes_Å3": {"Na": 8.4, "V": 7.6, "O": 18.3, "H": 3.5}}, "structure": {"cell": {"a": 8.913, "b": 7.411, "c": 8.258}, "sites": [["Na", "4a", 0, 0, 0], ["Na", "4c", 0.1271, 0.25, 0.2567], ["Na", "8d", 0.1277, 0.5138, 0.6527], ["V", "4c", 0.3624, 0.25, 0.8512], ["O", "4c", 0.0159, 0.25, 0.5207], ["O", "4c", 0.2052, 0.25, 0.9689], ["O", "4c", 0.3817, 0.25, 0.3447], ["O", "8d", 0.1291, 0.5601, 0.234], ["H", "4c", 0.3304, 0.25, 0.4474]], "relaxed_in": "r²SCAN", "starting_structure": "a calculated one from the Materials Project"}, "ground_state": {"method": "r²SCAN", "program": "our DFT code", "energy_above_hull_meV_per_atom": 0, "magnetic_order": "none"}, "run_times": {"this_property": ["Our DFT code, r²SCAN single point with Bader charges (44 atoms, 72 k-points): 22 s on 16 vCPUs (AMD EPYC)."]}}